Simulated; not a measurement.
{"formula": "Mg5Si2O8F2", "space_group": "P2_1/c", "property": "Seebeck coefficient against doping and temperature", "of": {"carriers": "holes"}, "method": {"name": "Boltzmann equation at a constant relaxation time, on r²SCAN's bands with spin–orbit coupling", "program": "The DFT code and BoltzTraP2 26.3.1", "known_error": "In our only tests with gaps over 1 eV in r²SCAN, on three oxides and TiCoSb, whose gaps reach 2.2 eV, it fell short of all 14 measured coefficients, typically by a third. Our checks add no k-points between the lines that a note describes, so a value can occasionally be off by several times what they show, above all where many bands cross near an edge, as in a supercell."}, "notes": ["Each mass is that of one parabolic band with as many holes and the same conductivity or Seebeck coefficient.", "The values without an axis are for grains of all orientations side by side. In so low a symmetry the axes are the conductivity's principal ones, which are found anew at each doping and temperature.", "While one sign of carrier conducts, the coefficient depends on how the relaxation time changes with energy, and not on its length. The second set of values has scattering in proportion to the density of states, which in doped crystals missed measurements by more, nearly always falling short, and sometimes had the wrong sign.", "Doping only moves the Fermi level in the static crystal's bands, which is crude at 10²¹ per cm³. Phonon drag and polarons are left out, and whether the crystal can be so doped or so heated isn't calculated.", "The remaining notes are on the crystal's structure and ground state.", "The gap in r²SCAN is typically 20 to 30% too narrow, by our tests."], "caution": "Some of these results are doubtful; see the notes after them.", "values": {"net_doping_per_cm3": [1e+18, 1e+19, 1e+20, 1e+21], "seebeck_coefficient_microvolt_per_K": {"300 K": [702, 503, 306, 118], "600 K": [763, 564, 366, 169], "900 K": [799, 601, 402, 205]}, "seebeck_coefficient_with_scattering_by_density_of_states_microvolt_per_K": {"300 K": [664, 466, 270, 89], "600 K": [734, 535, 337, 143], "900 K": [774, 575, 377, 181]}, "seebeck_coefficient_by_axis_microvolt_per_K": {"best conducting": {"300 K": [705, 507, 310, 120], "600 K": [760, 561, 363, 163], "900 K": [787, 589, 390, 190]}, "second": {"300 K": [702, 504, 307, 120], "600 K": [774, 576, 378, 184], "900 K": [832, 633, 435, 243]}, "third": {"300 K": [669, 470, 273, 93], "600 K": [770, 572, 375, 195], "900 K": [834, 636, 438, 249]}}, "conductivity_over_relaxation_time_1e18_per_ohm_m_s": {"300 K": [0.0062, 0.062, 0.61, 5.5], "600 K": [0.0047, 0.047, 0.46, 4.1], "900 K": [0.0035, 0.035, 0.35, 3.2]}, "conductivity_over_relaxation_time_by_axis_1e18_per_ohm_m_s": {"best conducting": {"300 K": [0.014, 0.14, 1.4, 13], "600 K": [0.011, 0.11, 1.1, 9.5], "900 K": [0.0077, 0.077, 0.77, 6.9]}, "second": {"300 K": [0.0029, 0.029, 0.28, 2.5], "600 K": [0.0022, 0.022, 0.22, 2.0], "900 K": [0.0018, 0.018, 0.18, 1.7]}, "third": {"300 K": [0.0017, 0.017, 0.16, 1.1], "600 K": [0.0011, 0.011, 0.11, 0.92], "900 K": [0.0009, 0.009, 0.089, 0.84]}}, "fermi_level_below_the_valence_band_top_eV": {"300 K": [-0.15, -0.09, -0.03, 0.05], "600 K": [-0.36, -0.24, -0.12, 0.02], "900 K": [-0.59, -0.41, -0.23, -0.04]}, "conductivity_mass_in_electron_masses": {"300 K": [4.5, 4.5, 4.6, 5.1], "600 K": [6.0, 6.0, 6.1, 6.8], "900 K": [8.1, 8.1, 8.1, 8.9]}, "seebeck_mass_in_electron_masses": {"300 K": [5.0, 5.0, 5.0, 4.4], "600 K": [4.0, 4.0, 4.0, 3.6], "900 K": [3.6, 3.6, 3.5, 3.3]}, "highest_power_factor_over_relaxation_time_1e10_W_per_m_K2_s": {"300 K": 8.7, "600 K": 12, "900 K": 13}, "doping_at_that_power_factor_per_cm3": {"300 K": 5e+20, "600 K": 8e+20, "900 K": 1e+21}, "seebeck_coefficient_at_that_power_factor_microvolt_per_K": {"300 K": 169, "600 K": 188, "900 K": 205}, "gap_of_these_bands_eV": 5.97}, "structure": {"cell": {"a": 7.784, "b": 4.726, "c": 10.232, "beta": 109.22}, "sites": [["Mg", "2a", 0, 0, 0], ["Mg", "4e", 0.1983, 0.0077, 0.3282], ["Mg", "4e", 0.4202, 0.0077, 0.1128], ["Si", "4e", 0.2041, 0.5768, 0.1443], ["O", "4e", 0.026, 0.725, 0.1678], ["O", "4e", 0.2066, 0.2353, 0.1453], ["O", "4e", 0.2079, 0.7218, 0.9991], ["O", "4e", 0.3762, 0.731, 0.2604], ["F", "4e", 0.3944, 0.2235, 0.9399]], "relaxed_in": "r²SCAN", "starting_structure": "a measured one from the Crystallography Open Database"}, "ground_state": {"method": "r²SCAN", "program": "dft", "energy_above_hull_meV_per_atom": 0, "magnetic_order": "none"}, "notes_on_the_results": {"notes": ["The bands have a gap of 5.97 eV, against a gap of 5.97 eV without spin–orbit coupling.", "Within 0.3 eV of their top, the valence bands have maxima at Γ (one valley) and at the zone-boundary point k = (0.5, 0.5, 0) (one valley, 0.15 eV lower). Here k is in the reciprocal axes of the conventional cell. Valleys with a barrier of under 15 meV between them count as one. Where two bands cross, the interpolation can make the crossing look like a valley.", "The sums count the calculated bands' states within 1.2 eV of the band edges, with BoltzTraP2's limit on the Fermi function's argument (fd._FD_XMAX) set to 60. For the second set, our script finds the mean squared velocity at each energy in bins of 0.005 meV, on up to eight randomly shifted k-meshes.", "BoltzTraP2 interpolated the bands from 850 k-points that symmetry leaves distinct, and misses further points near the edges by about 1 meV. The crystal's lattice planes lie up to 9.7 Å apart, so each k-point near a band edge was put on a line of 16 across the zone, at right angles to those planes. As a check, the sums were repeated with lines of half as many, and with a Fourier series that is smoother from one line to the next, each time with other random shifts. That changes the given tables of Seebeck coefficients and conductivities by 3% or less, with a coefficient's size taken as at least 86 μV/K and at most 500.", "The highest power factor is sought among the dopings of 10¹⁷ to 10²¹ per cm³ that give the coefficient the carriers' own sign, and leave the Fermi level within 0.5 eV of the gap. At 900 K it is still rising at one of those limits."]}, "run_times": {"this_property": ["r²SCAN+SOC single point with band energies, 3 runs (34 atoms, 32 k-points): from 43 s (bands at 46 k-points) to 78 s (bands at 122 k-points) on 16 vCPUs (AMD EPYC), summing to 2.8 min.", "r²SCAN+SOC single point with band energies, 4 runs (34 atoms, 32 k-points): from 2.0 min (bands at 169 k-points) to 6.8 min (bands at 170 k-points) on 16 vCPUs (Intel Xeon), summing to 18 min.", "BoltzTraP2, band interpolation and Boltzmann transport, 3 runs (34 atoms, 18 bands): from 31 s (431 irreducible k-points) to 37 s (850 irreducible k-points) on 4 vCPUs (AMD EPYC), summing to 1.7 min.", "BoltzTraP2, band interpolation and search for valleys (34 atoms, 18 bands, 179 irreducible k-points): 2 s on 4 vCPUs (AMD EPYC).", "Together these used 5.6 vCPU-hours."]}}